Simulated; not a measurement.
{"formula": "Sr4CaMg", "space_group": "P4/mmm", "property": "Bader charges", "method": {"name": "r²SCAN, with Bader's analysis of the density", "program": "our DFT code", "known_error": "In our tests on over 100 crystals, our DFT code's and VASP's mean charges of an element differed by 0.01 e in the median, and by about 0.3 e at most, in perchlorates, where our DFT code's match a calculation with all the electrons."}, "notes": ["Sites are numbered by element in the order of the structure's list, and are given only where an element's atoms differ by 0.05 e or more.", "A Bader charge is not an oxidation state: in a salt it's usually smaller, and in an alloy it also counts how the atoms share the space.", "Our own script averages the atoms' charges, and gives any maximum of the density on a bond between two like atoms of a non-metal or metalloid to those atoms.", "Electrons between the atoms, as in an electride, count as an atom's unless the density has a maximum there."], "values": {"mean_charges_e": {"Sr": 0.69, "Ca": -1.03, "Mg": -1.74}, "charges_of_unlike_sites_e": {"Sr1": 0.95, "Sr2": 0.44}, "mean_basin_volumes_Å3": {"Sr": 38.7, "Ca": 70.5, "Mg": 61.9}}, "structure": {"cell": {"a": 4.234, "c": 16.026}, "sites": [["Sr", "2g", 0, 0, 0.3715], ["Sr", "2h", 0.5, 0.5, 0.1758], ["Ca", "1a", 0, 0, 0], ["Mg", "1d", 0.5, 0.5, 0.5]], "relaxed_in": "r²SCAN", "starting_structure": "a calculated one from the Alexandria database"}, "ground_state": {"method": "r²SCAN", "program": "our DFT code", "energy_above_hull_meV_per_atom": 36, "magnetic_order": "none"}, "run_times": {"this_property": ["Our DFT code, r²SCAN single point with Bader charges (6 atoms, 288 k-points): 15 s on 4 vCPUs (AMD EPYC)."]}}